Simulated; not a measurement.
{"formula": "Mn2AsO6", "space_group": "P321", "property": "band gap", "method": {"name": "HSE06, without phonons or spin–orbit coupling", "program": "dft", "known_error": "In our tests on 44 magnetic insulators of 3d metals, HSE06 missed the measured gap, mostly an edge of absorption, by 0.7 eV on average, and was usually too wide."}, "notes": ["Those differ slightly, which adds to the error of any difference between the runs, and can by itself fail a check.", "The least direct gap is taken within one spin.", "HSE06's band edges were sought on its k-mesh, at points where the ground state's bands lie at or near their edges, and where its own levels pointed to a narrower gap. So a place that symmetry doesn't fix is usually taken from those bands, and is only rough.", "HSE06 can hold up moments and open a false gap in a compound that is really a metal, as many with one d electron or a mixed valence are.", "Coordinates of k are in the reciprocal axes of the conventional cell.", "The remaining notes are on the crystal's structure and ground state.", "r²SCAN+U can choose the wrong magnetic order, or give one to a crystal that really has none."], "caution": "The crystal's structure or ground state is in some doubt; see the notes after the results.", "structure": {"cell": {"a": 8.222, "c": 4.443}, "sites": [["Mn", "3e", 0.3555, 0, 0], ["Mn", "3f", 0.687, 0, 0.5], ["As", "1a", 0, 0, 0], ["As", "2d", "1/3", "2/3", 0.486], ["O", "6g", 0.098, 0.2147, 0.2261], ["O", "6g", 0.1187, 0.5799, 0.2582], ["O", "6g", 0.2255, 0.7718, 0.7078]], "relaxed_in": "r²SCAN+U (U = 1.7 eV on Mn)", "starting_structure": "a calculated one from the Alexandria database"}, "values": {"gap_type": "indirect", "valence_top_at": "near k = (0, 0, 0.33)", "conduction_bottom_at": "Γ", "least_direct_gap_at": "near k = (0, 0, 0.17)", "sizes_of_the_largest_moments_within_atomic_spheres_μB": {"Mn": 3.4}}, "ground_state": {"method": "r²SCAN+U", "program": "dft", "energy_above_hull_meV_per_atom": 16, "band_gap_eV": 0.0, "magnetic_order": "ferromagnetic", "kind_of_order_is_decided_in_this_method": false}, "notes_on_the_results": {"notes": ["Both edges belong to the majority spin.", "The structure was relaxed as a metal's, since r²SCAN+U leaves it no gap.", "The remaining notes are on the crystal's structure and ground state.", "The magnetic order is undecided, since the lowest states are too close to rank with confidence.", "The crystal comes out as a metal with its U, which suits insulators: a U favours moments, and an order of charges or orbitals that would open a gap can be missed."]}, "run_times": {"this_property": ["HSE06 single point with band energies, 4 runs (27 atoms, 72 k-points, spin-polarised): from 2.6 min (bands at 2 k-points) to 5.3 min (bands at 12 k-points) on 16 vCPUs (AMD EPYC), summing to 15 min.", "PBEsol+U single point, 6 runs (27 atoms, 16 k-points, spin-polarised): 23 to 48 s each on 4 vCPUs (AMD EPYC), summing to 3.3 min.", "PBEsol+U search for the lowest filling of the orbitals (27 atoms, 16 k-points, spin-polarised, light settings): 43 s on 4 vCPUs (AMD EPYC).", "HSE06 single point with band energies (27 atoms, 72 k-points, bands at 2 k-points, spin-polarised): 3.8 min on 32 vCPUs (AMD EPYC).", "Together these used 6.3 vCPU-hours."]}}